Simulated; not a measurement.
{"formula": "SmOBr", "space_group": "P4/nmm", "property": "band gap", "method": {"name": "HSE06, without phonons or spin–orbit coupling", "program": "our DFT code"}, "notes": ["Real 4f levels can lie within the gap, and absorb light below it.", "The remaining notes are on the crystal's structure and ground state.", "Sm is calculated as trivalent, with its 4f electrons held in the core, so their moment and levels are left out. Its PAW file is pslibrary's, regenerated with an added f projector that was set by agreement with VASP."], "values": {"band_gap_eV": 5.59, "gap_type": "direct", "valence_top_at": "Γ", "conduction_bottom_at": "Γ", "least_direct_gap_eV": 5.59}, "structure": {"origin_choice": 2, "cell": {"a": 3.94, "c": 7.909}, "sites": [["Sm", "2c", 0.25, 0.25, 0.1479], ["O", "2a", 0.75, 0.25, 0], ["Br", "2c", 0.25, 0.25, 0.6531]], "relaxed_in": "r²SCAN+rVV10", "starting_structure": "a measured one from the Crystallography Open Database"}, "ground_state": {"method": "r²SCAN+rVV10", "program": "our DFT code", "energy_above_hull_meV_per_atom": 0, "band_gap_eV": 4.86, "magnetic_order_without_4f_moments": "none"}, "notes_on_the_results": {"on_the_method": {"known_error": "In our tests on crystals other than halides to which it gave 4 to 6 eV, HSE06 missed 14 measured band gaps by 0.4 eV on average, nearly always too narrow, and 28 edges of absorption by as much, either way."}}, "run_times": {"this_property": ["Our DFT code, HSE06 single point with band energies (6 atoms, 75 k-points, bands at 4 k-points): 31 s on 16 vCPUs (AMD EPYC)."]}}